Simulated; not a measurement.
{"formula": "Ni", "space_group": "R-3m", "property": "relaxed structure and formation energy", "method": {"name": "r²SCAN", "program": "dft", "known_error": "On elements in our tests, it missed measured volumes by 1.5% on average. Its competing phases and elements may have used one too. Put on one zero, their energies agreed within 0.13 meV per atom in nine of ten, but about one magnetic run in fifty ended in another state."}, "notes": ["A learned potential took the relaxation's first steps, and DFT finished it. No distortion of lower symmetry was looked for, except any that an order of spins or orbitals brings, so the crystal may be unstable against one.", "The hull is built from a list of measured and predicted phases of these elements, in the same method. Most of those were relaxed by a learned potential and then loosely by DFT, which in a few left the potential's cell as it was.", "In our tests the cohesive energies of 22 transition metals missed by 0.4 eV per atom on average, and a compound carries its elements' errors in proportion.", "The states at the Fermi level are averaged over about 0.1 eV.", "A label such as Ni1 counts that element's sites, in the structure's order.", "r²SCAN can give a metal moments that are too large, or that the real one lacks, and can choose the wrong order."], "structure": {"cell": {"a": 2.458, "c": 18.169}, "sites": [["Ni", "3a", 0, 0, 0], ["Ni", "6c", 0, 0, 0.2226]], "relaxed_in": "r²SCAN", "before_relaxation": {"source": "a calculated one from the Alexandria database", "space_group": "R-3m", "cell": {"a": 2.488, "c": 18.37}, "sites": [["Ni", "3a", 0, 0, 0], ["Ni", "6c", 0, 0, 0.2225]]}}, "values": {"formation_energy_eV_per_atom": 0.02, "energy_above_hull_meV_per_atom": 20, "cohesive_energy_eV_per_atom": 4.63, "band_gap_eV": 0.0, "states_at_fermi_level_per_eV_per_atom": 0.88, "unenhanced_sommerfeld_coefficient_mJ_per_K2_per_mol_of_atoms": 2.08, "density_g_per_cm3": 9.23, "volume_Å3_per_atom": 10.56, "magnetic_order": "ferromagnetic", "kind_of_order_is_decided_in_this_method": true, "net_moment_μB_per_formula_unit": 0.73, "dimensions_of_bonding": 3, "is_polar": false, "nearest_neighbours_Å": {"Ni–Ni": 2.46}, "neighbours": {"Ni1": "12 Ni at 2.46 Å [cuboctahedron]", "Ni2": "12 Ni (9 at 2.46 and 3 at 2.48 Å) [anticuboctahedron]"}}, "measured": ["Measured on Ni (Fm-3m): Sommerfeld coefficient 7.02 mJ/(K²·mol of atoms) (low temperature, low-temperature heat capacity).", "Measured on Ni (fcc, Fm-3m): Sommerfeld coefficient 7.28 mJ/(K²·mol of atoms) (specific heat).", "Measured on Ni (Fm-3m): Sommerfeld coefficient 7.3 mJ/(K²·mol of atoms) (approximate, below 5 K).", "Measured on Ni (Fm-3m): band gap 0 eV (a metal, no gap).", "Measured on Ni (Fm-3m): cohesive energy 4.44 eV per atom (0 K).", "Measured on Ni (Fm-3m): cohesive energy 4.44 eV per atom (extrapolated to 0 K).", "Measured on Ni (Fm-3m): cohesive energy 4.47 eV per atom.", "Measured on Ni (cubic, Fm-3m): density 8.9 g/cm³ (293 K).", "Measured on Ni (fcc, Fm-3m): density 8.9 g/cm³ (298 K).", "Measured on Ni (fcc, Fm-3m): density 8.8 g/cm³ (293 K).", "Measured on Ni (Fm-3m): saturation moment per atom 0.616 μB (near 0 K).", "Measured on Ni (Fm-3m): saturation moment per atom 0.606 μB (at absolute zero).", "Measured on Ni (fcc, Fm-3m): saturation moment per atom 0.6 μB.", "Measured on Ni (Fm-3m): volume 10.94 Å³/atom (diffraction)."], "notes_on_the_results": {"notes": ["The formation energy is relative to ferromagnetic fcc Ni.", "Another structure of this formula, a measured one (COD 9013024) in space group Fm-3m, lies 20 meV per atom below the crystal. That structure has a formation energy of 0.000 eV per atom and 10.5 Å³ per atom, and is listed with 1 atom in its primitive cell. On its own mesh of k-points, that structure's gap is zero in r²SCAN."]}, "run_times": {"relaxation_and_ground_state": ["The learned potential PET-OMat, first guess at the structure, which DFT may not use (3 atoms): 10 s on 4 vCPUs (AMD EPYC).", "r²SCAN single point, 11 runs: from 5 s (3 atoms, 338 k-points, spin-polarised) to 26 s (6 atoms, 1,600 k-points, spin-polarised) on 4 vCPUs (AMD EPYC), summing to 2.2 min.", "r²SCAN relaxation (3 atoms, 1,250 k-points, spin-polarised, 5 steps): 13 s on 4 vCPUs (AMD EPYC).", "r²SCAN relaxation, 2 runs (spin-polarised, 5 steps): 21 s (6 atoms, 625 k-points) and 22 s (3 atoms, 8,192 k-points) on 16 vCPUs (AMD EPYC).", "r²SCAN single point, 4 runs (spin-polarised, light settings): from 45 s (6 atoms, 529 k-points) to 3.2 min (6 atoms, 576 k-points) on 4 vCPUs (AMD EPYC), summing to 7.9 min.", "r²SCAN single point with band energies (3 atoms, 8,192 k-points, bands at 739 k-points, spin-polarised): 15 s on 16 vCPUs (AMD EPYC).", "Together these used 57 vCPU-minutes."]}}